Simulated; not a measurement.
{"material": "amorphous Al₃₁Bi₁₇Ge₁₁Te₄₁ oxide", "family": "optical oxide films and glasses", "design": {"base": "Te", "second": "Al", "second_percent": 31, "third": "Bi", "third_percent": 17, "fourth": "Ge", "fourth_percent": 11}, "nominal_atomic_percent": {"Al": 11.23, "Bi": 6.16, "Ge": 3.99, "O": 63.77, "Te": 14.86}, "method": "One cell of this glass, which learned potentials quenched from the melt and DFT then relaxed. One cell's values scatter about the glass's. Springs kept the hot anions from pairing. So fast a quench leaves more disorder than a real glass has, and the composition may really crystallise or unmix. VASP then calculated the cells in r²SCAN+rVV10 at one k-point, without spin. A cell counts as relaxed if no force is over 0.15 eV/Å. A learned potential proposes how the ions follow a strain or a field, and directions in which it slides are pinned. That can leave one cell's modulus a fifth too high. The moduli are Voigt's averages, an upper bound. Neighbours are counted within 1.32 times the cation's usual distance to its three nearest anions, and their means are over the cations. The mean bond length averages each kind of bond's median. The formation energy is from the elements' crystals and molecules, whose runs had their own cutoff and k-meshes, with no correction. The electrons' responses are plain r²SCAN's. The spectrum is of independent electrons on a finer mesh, with the empty bands raised by HSE06's shift. Tauc's line is fitted where α is 30,000 to 200,000 per cm, and no gap is given where it ends well below the cells' lowest transitions. The index is at 633 nm, from ε∞ in a finite field, with that spectrum's dispersion.", "check_against_measurements": {"summary": "Against measurements on dense films and bulk glasses of oxides and oxynitrides, this method's mean error, and its root-mean-square error in a change, were: density 1% low and 5% (45 cases); Young's modulus 18% low and 21% (29 cases); index 1% high and 3% (34 cases); dielectric constant κ 3% low and 37% (76 cases); Tauc gap 13% low and 23% (31 cases, and 1 with no value). Over amorphous materials of all sorts, they were 1% high and 2% for 50 bond lengths, and 1% high and 13% for 53 coordination numbers. No formation energy or thermal conductivity was compared.", "properties": {"density": {"bar": "met", "least_change_taken_as_resolved": "12%"}, "Young's modulus": {"bar": "missed, with an error in a change of 21% (23% among films), against a bar of 11% and 64% for predicting no change", "least_change_taken_as_resolved": "26%"}, "refractive index": {"bar": "missed, with an error in a change of 4.1% among films, against a bar of 3.5% and 19% for predicting no change", "least_change_taken_as_resolved": "7%"}, "dielectric constant κ": {"bar": "missed, with an error in a change of 37% (45% among films), against a bar of 15% and 90% for predicting no change", "least_change_taken_as_resolved": "57%"}, "Tauc gap": {"bar": "missed, with an error in a change of 23%, against a bar of 9% and 39% for predicting no change", "least_change_taken_as_resolved": "26%"}, "mean bond length": {"bar": "missed, with an error in a change of 2.7% among films, against a bar of 2% and 22% for predicting no change", "least_change_taken_as_resolved": "4%"}, "mean coordination number": {"bar": "missed, with an error in a change of 13% (15% among films), against a bar of 10% and 69% for predicting no change", "least_change_taken_as_resolved": "17%"}}}, "atoms_in_the_cell": {"Al": 11, "Bi": 7, "Ge": 4, "O": 65, "Te": 15}, "density_g_per_cm3": 5.689, "youngs_modulus_gpa": 62.901, "mean_coordination": 4.676, "mean_bond_length_angstrom": 2.014, "formation_energy_ev_per_atom": -1.798, "bulk_modulus_gpa": 53.792, "shear_modulus_gpa": 24.098, "failures": [], "structure_from_the_learned_potential": {"cubic_cell_side_angstrom": 11.286, "positions_angstrom": {"Al": [[11.283, 6.181, 0.21], [2.671, 4.286, 4.07], [0.16, 11.178, 8.011], [9.43, 4.96, 6.067], [8.081, 3.979, 8.237], [8.68, 6.389, 9.988], [0.727, 3.449, 1.48], [7.379, 6.852, 5.557], [11.098, 5.213, 8.549], [0.503, 5.296, 5.177], [0.175, 2.187, 4.316]], "Bi": [[3.778, 0.383, 9.025], [5.31, 2.982, 6.425], [9.176, 5.831, 2.406], [1.56, 8.13, 9.592], [6.938, 8.791, 8.102], [10.52, 2.297, 10.131], [4.759, 4.856, 9.278]], "Ge": [[6.0, 4.847, 3.781], [2.903, 1.166, 5.163], [6.309, 1.583, 3.435], [5.502, 3.49, 1.18]], "O": [[3.79, 9.078, 6.278], [11.221, 10.868, 1.053], [9.338, 4.983, 9.042], [8.154, 5.869, 6.745], [8.334, 8.38, 5.671], [5.071, 9.031, 1.274], [6.492, 3.218, 4.337], [5.062, 2.16, 2.239], [10.959, 4.417, 0.538], [1.878, 5.96, 0.05], [7.271, 6.107, 3.947], [11.047, 5.205, 6.816], [3.676, 4.413, 7.32], [3.677, 11.045, 4.46], [2.007, 7.566, 7.462], [5.815, 1.336, 8.764], [6.268, 3.021, 10.957], [6.375, 4.096, 8.151], [8.305, 2.448, 9.188], [9.057, 8.014, 2.782], [6.078, 11.128, 2.581], [1.256, 0.895, 4.744], [9.82, 1.728, 4.787], [6.902, 6.214, 10.116], [8.326, 10.483, 4.026], [4.394, 6.786, 11.121], [8.379, 10.394, 1.353], [2.052, 4.275, 2.322], [5.145, 0.323, 11.113], [8.128, 10.422, 8.949], [6.022, 0.845, 5.017], [5.847, 8.9, 9.971], [0.904, 3.917, 9.033], [11.051, 8.056, 6.179], [7.824, 1.84, 2.55], [9.429, 6.477, 0.249], [0.992, 3.631, 4.807], [11.218, 2.352, 2.597], [9.937, 10.607, 6.605], [9.279, 1.582, 0.472], [6.501, 4.673, 1.99], [1.429, 1.077, 8.727], [2.261, 8.563, 2.126], [4.28, 4.99, 3.448], [1.175, 2.131, 0.283], [2.062, 5.86, 4.75], [3.426, 2.554, 9.158], [4.928, 6.706, 8.114], [11.202, 9.399, 8.876], [10.371, 0.23, 9.505], [0.14, 6.535, 9.61], [8.827, 3.395, 6.695], [10.118, 5.372, 4.506], [5.789, 10.52, 7.095], [0.064, 6.55, 2.142], [3.508, 2.769, 4.698], [2.466, 10.887, 11.059], [5.847, 7.65, 5.813], [1.482, 10.354, 7.062], [3.477, 1.244, 6.837], [0.225, 8.157, 0.207], [10.738, 1.562, 7.356], [4.041, 4.278, 0.588], [5.61, 5.122, 5.68], [8.838, 7.974, 9.237]], "Te": [[6.071, 7.608, 0.027], [6.992, 1.343, 10.204], [4.319, 6.502, 6.341], [7.603, 9.31, 2.743], [9.602, 9.715, 10.011], [1.998, 2.789, 7.881], [1.567, 0.466, 1.169], [5.233, 10.143, 5.331], [1.81, 8.803, 6.038], [4.556, 10.812, 1.438], [9.365, 0.761, 2.152], [9.938, 9.256, 5.214], [9.102, 1.34, 6.475], [3.161, 5.836, 1.411], [0.431, 8.496, 2.086]]}}, "structure_relaxed_by_dft": {"cubic_cell_side_angstrom": 11.346, "positions_angstrom": {"Al": [[0.0, 6.186, 0.203], [2.692, 4.296, 4.074], [0.125, 11.236, 8.04], [9.502, 4.978, 6.08], [8.135, 4.017, 8.251], [8.719, 6.422, 10.046], [0.74, 3.434, 1.484], [7.43, 6.882, 5.57], [11.143, 5.237, 8.586], [0.533, 5.301, 5.207], [0.186, 2.188, 4.321]], "Bi": [[3.803, 0.413, 9.115], [5.315, 3.004, 6.46], [9.245, 5.871, 2.422], [1.531, 8.199, 9.677], [6.968, 8.814, 8.124], [10.553, 2.293, 10.216], [4.858, 4.912, 9.358]], "Ge": [[6.03, 4.861, 3.788], [2.914, 1.183, 5.216], [6.33, 1.573, 3.467], [5.515, 3.505, 1.198]], "O": [[3.832, 9.278, 6.422], [11.283, 10.9, 1.011], [9.38, 5.03, 9.069], [8.198, 5.862, 6.742], [8.425, 8.386, 5.698], [5.125, 9.12, 1.221], [6.511, 3.218, 4.357], [5.094, 2.149, 2.238], [11.048, 4.417, 0.535], [1.896, 5.995, 0.052], [7.305, 6.13, 3.961], [11.118, 5.222, 6.846], [3.763, 4.539, 7.369], [3.711, 11.127, 4.516], [2.052, 7.664, 7.549], [5.823, 1.403, 8.812], [6.288, 3.052, 11.014], [6.431, 4.128, 8.164], [8.328, 2.496, 9.251], [9.092, 8.06, 2.767], [6.079, 11.183, 2.607], [1.265, 0.902, 4.785], [9.892, 1.733, 4.811], [6.935, 6.261, 10.173], [8.347, 10.518, 4.064], [4.444, 6.812, 11.206], [8.397, 10.436, 1.393], [2.065, 4.287, 2.32], [5.148, 0.369, 11.181], [8.181, 10.459, 8.965], [6.031, 0.851, 5.067], [5.868, 8.929, 10.003], [0.838, 3.893, 9.075], [11.147, 8.143, 6.239], [7.876, 1.793, 2.613], [9.483, 6.448, 0.244], [0.998, 3.639, 4.804], [11.303, 2.334, 2.601], [9.989, 10.672, 6.633], [9.294, 1.562, 0.499], [6.542, 4.676, 1.998], [1.409, 1.1, 8.77], [2.221, 8.67, 2.008], [4.304, 4.974, 3.417], [1.149, 2.106, 0.275], [2.102, 5.859, 4.782], [3.399, 2.603, 9.229], [5.008, 6.756, 8.179], [11.225, 9.454, 8.928], [10.395, 0.233, 9.528], [0.16, 6.536, 9.664], [8.912, 3.405, 6.734], [10.205, 5.41, 4.529], [5.927, 10.579, 7.128], [0.068, 6.594, 2.124], [3.525, 2.794, 4.742], [2.428, 10.958, 11.03], [5.893, 7.65, 5.893], [1.477, 10.425, 7.134], [3.485, 1.286, 6.901], [0.161, 8.181, 0.187], [10.788, 1.564, 7.381], [4.045, 4.292, 0.589], [5.611, 5.131, 5.675], [8.89, 8.018, 9.319]], "Te": [[6.1, 7.67, 0.018], [7.013, 1.398, 10.236], [4.368, 6.476, 6.426], [7.638, 9.346, 2.79], [9.625, 9.778, 10.045], [1.974, 2.777, 7.963], [1.566, 0.432, 1.127], [5.26, 10.23, 5.397], [1.888, 8.89, 6.133], [4.587, 10.881, 1.443], [9.393, 0.722, 2.162], [10.018, 9.295, 5.274], [9.168, 1.358, 6.486], [3.17, 5.84, 1.41], [0.399, 8.547, 2.046]]}}, "run_times": ["melt and quench on the learned potential PET-MAD-S 1.6 (with VASP's single points, to correct its pressure), 6 runs (97 to 102 atoms): 6,701 to 10,129 s each on 4 vCPUs (AMD EPYC).", "r²SCAN+rVV10 relaxation in VASP, 6 runs (97 to 102 atoms): 648 to 2,125 s each on 16 vCPUs (AMD EPYC, Intel Xeon).", "r²SCAN response to a field in VASP, 4 runs (97 to 102 atoms): 949 to 2,819 s each on 16 vCPUs (AMD EPYC, Intel Xeon).", "r²SCAN+rVV10 force constants in VASP, 4 runs (97 to 102 atoms): 1,092 to 1,371 s each on 16 vCPUs (AMD EPYC).", "r²SCAN+rVV10 elastic constants in VASP, 6 runs (97 to 102 atoms): 1,025 to 2,416 s each on 16 vCPUs (AMD EPYC, Intel Xeon).", "HSE06 levels in VASP, 4 runs (97 to 102 atoms): 199 to 280 s each on 16 vCPUs (AMD EPYC, Intel Xeon).", "r²SCAN optical spectrum in VASP, 4 runs (97 to 102 atoms): 522 to 898 s each on 16 vCPUs (AMD EPYC, Intel Xeon).", "r²SCAN response to a field in VASP (again, by damped steps, as the Born charges had missed their sum rule) (102 atoms): 3,736 s on 16 vCPUs (AMD EPYC)."]}